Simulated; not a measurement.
{"reaction": "GeH3(SiH3) → GeH3 + SiH3", "what": "Loss of SiH3 from (silyl)germane as a radical, in the gas", "ligands": {"SiH3": "silyl"}, "about": "Each species is calculated as one uncharged molecule in vacuum, in its lowest form found, whatever its form in a real solid, liquid or vapour. Molecules are chosen to fill series, and some have never been made.", "series": ["Loss of SiH3 from MH3(SiH3) as a radical, in the gas", "Loss of X from GeH3X as a radical, in the gas", "Loss of SiH3 from Ge(SiH3)Z3 as a radical, in the gas"], "method": {"program": "The DFT code, in Gaussian basis sets, with all electrons and scalar relativity (X2C).", "structures": "Shapes, conformers and spins were searched with the learned potential OrbMol-v2. The lowest few of each spin were then relaxed in PBE0-D3(BJ), which also gave the harmonic vibrations. That used x2c-TZVPPall on C and H, and the energies' basis on other atoms.", "energies": "Single points on those structures, each with a search for lower electronic states, in x2c-TZVPPall (quadruple zeta from K on) with added diffuse functions, and with no counterpoise correction. Open shells are unrestricted, and so is a singlet where that lowers it. Each species has the spin that is lowest in ωB97M-V, which is the main method. ωB97M(2) is a double hybrid.", "CCSD(T)": "On restricted Hartree–Fock orbitals, in x2c-TZVPPall, plus MP2's change on going to x2c-QZVPPall with added diffuse functions. Hf to Hg instead have cc-pwCVTZ-PP and cc-pwCVQZ-PP, with core potentials. The valence is correlated, with any shells just under it, and the rest is frozen. It isn't extrapolated to a complete basis.", "thermal_terms": "An ideal gas at 1 bar, of rigid rotors with PBE0-D3(BJ)'s unscaled harmonic vibrations. The entropy of modes under about 100 cm⁻¹ is damped by Grimme's formula. Only one conformer counts, so entropies and free energies of floppy molecules are rough. All the methods share these terms, and the spin–orbit shift.", "charges_and_bond_orders": "Intrinsic charges and spin populations come from the DFT code's own form of intrinsic atomic orbitals, and bond orders are Wiberg–Mayer indices in similar orbitals.", "spin_orbit_coupling": "Only degenerate radicals' first-order lowering is counted, from their PBE0 orbitals, or for a free atom from the DFT code's built-in PBE atom."}, "check_against_measurements": "On 36 measured main-group bond enthalpies (nearly all to H, halogens or alkyls, and none of them to Ga or In), ωB97M-V is off by a mean of 10 kJ/mol (3.1%), and passes the marks that were set beforehand. Its changes between like molecules are 18% off, and 40 of the 40 clear ones have the right sign. The other methods' mean errors are PBE0-D3(BJ) 4.7% on 39, r²SCAN-D4 5.4% on 39, ωB97M(2) 3.3%, CCSD(T) 3.3% on 38. Cases that the two ωB97M functionals were probably fitted to don't count for those.", "check_of_the_search": "Of 139 random reactions that were searched again, with 2.5 times the effort and other random starts, 0 of 263 species and 2 of 32 saddles came out over 4 kJ/mol lower. The largest fall in a barrier was 41 kJ/mol (13%). The reaction enthalpies moved by a mean of 0.1 kJ/mol (0.04%). That leaves out 1 whose repeat hadn't ended.", "products_less_reactants": {"enthalpy_at_298_K_kJ_per_mol": {"ωB97M-V": 303.9, "PBE0-D3(BJ)": 298.4, "r²SCAN-D4": 287.0, "ωB97M(2)": 308.2, "CCSD(T)": 305.6}, "agreement": "The 5 values agree on its sign. They span 21 kJ/mol, or 7% of ωB97M-V's.", "its_parts_kJ_per_mol": {"ωB97M-V electronic energy": 315.7, "spin–orbit shift": 0.0, "PBE0-D3(BJ) zero-point energy": -16.5, "heating to 298 K": 4.7}, "PBE0-D3(BJ)_entropy_at_298_K_J_per_mol_K": 155, "ωB97M-V_Gibbs_energy_at_1_bar_kJ_per_mol": {"298 K": 258, "500 K": 226, "700 K": 196}, "D3(BJ)_dispersion's_part_of_PBE0's_value_kJ_per_mol": 5.7}, "the_broken_bond_in_PBE0-D3(BJ)": {"ligand": "SiH3", "distances_Å": {"Ge–Si": 2.37}, "bond_order": 1.0, "relaxed_force_constant_N_per_m": 163, "ligand's_intrinsic_charge_e": 0.02, "ligand's_Bader_charge_e": 0.17, "electronic_energy_to_part_the_unrelaxed_fragments_kJ_per_mol": 312, "their_relaxation_afterwards_kJ_per_mol": {"the rest": -2, "the ligand": -1}}, "ceilings_on_the_rate": {"method": "A rough ceiling, as no path was searched: the equilibrium constant, times the rate at which the two products would rejoin if every collision of hard spheres 5 Å across did so, and at most kT/h. A barrier to rejoining, a change of spin or the need to line up makes the real rate lower, perhaps by powers of ten. It's the forward rate alone, in the high-pressure limit, so a small molecule at a reactor's pressure can be far slower, and a surface far faster. The rates aren't checked against measurements, and an error of 10 kJ/mol changes one 8-fold at 300 °C. The methods share their entropies, whose error can be tenfold too, and isn't in the spread.", "200 °C": {"log10_of_the_rate_per_s": {"ωB97M-V": -15.5, "PBE0-D3(BJ)": -14.9, "r²SCAN-D4": -13.7, "ωB97M(2)": -16.0, "CCSD(T)": -15.7}, "spread_across_methods_in_powers_of_ten": 2.3, "in_ωB97M-V": {"set_by": "the products' parting", "ΔH_kJ_per_mol": 303, "log10_of_the_prefactor_of_exp(−ΔH/RT)_per_s": 17.9}}, "300 °C": {"log10_of_the_rate_per_s": {"ωB97M-V": -9.7, "PBE0-D3(BJ)": -9.2, "r²SCAN-D4": -8.2, "ωB97M(2)": -10.1, "CCSD(T)": -9.9}, "spread_across_methods_in_powers_of_ten": 1.9, "in_ωB97M-V": {"set_by": "the products' parting", "ΔH_kJ_per_mol": 302, "log10_of_the_prefactor_of_exp(−ΔH/RT)_per_s": 17.8}}, "400 °C": {"log10_of_the_rate_per_s": {"ωB97M-V": -5.7, "PBE0-D3(BJ)": -5.3, "r²SCAN-D4": -4.4, "ωB97M(2)": -6.0, "CCSD(T)": -5.8}, "spread_across_methods_in_powers_of_ten": 1.6, "in_ωB97M-V": {"set_by": "the products' parting", "ΔH_kJ_per_mol": 301, "log10_of_the_prefactor_of_exp(−ΔH/RT)_per_s": 17.7}}}, "species": [{"species": "GeH3(SiH3)", "name": "(silyl)germane", "formula": "H6GeSi", "spin": "singlet", "starts_relaxed": {"by the learned potential": 16, "by DFT, until clearly higher": 4}, "in_PBE0-D3(BJ)": {"bonds_to_the_centre": [{"ligand": "H", "count": 3, "distances_Å": {"Ge–H": 1.529}, "bond_order": 0.97, "relaxed_force_constant_N_per_m": 266, "ligand's_intrinsic_charge_e": -0.07}, {"ligand": "SiH3", "count": 1, "distances_Å": {"Ge–Si": 2.37}, "bond_order": 1.0, "relaxed_force_constant_N_per_m": 163, "ligand's_intrinsic_charge_e": 0.02}], "angles_degrees": {"H–Ge–H": [108], "H–Ge–Si": [111]}, "centre's_charge_e": {"intrinsic": 0.19, "Bader": 0.84}, "dipole_moment_D": 0.09, "highest_filled_level_eV": -8.28, "orbital_gap_eV": 7.96, "zero_point_energy_kJ_per_mol": 124.5, "entropy_at_298_K_J_per_mol_K": 292, "strongest_harmonic_infrared_bands_[cm⁻¹,km/mol]": [[784, 365], [887, 138], [940, 90], [2146, 204], [2225, 201]], "atoms_Å": "Ge 0.000 0.000 0.000; H 0.777 -1.312 -0.106; H -0.680 0.266 -1.344; H 0.998 1.128 0.261; Si -1.605 -0.117 1.740; H -2.353 1.163 1.831; H -0.931 -0.373 3.039; H -2.566 -1.218 1.473"}}, {"species": "GeH3", "name": "germanium trihydride", "formula": "H3Ge", "spin": "doublet", "⟨S²⟩_in_ωB97M-V": 0.751, "starts_relaxed": {"by the learned potential": 16, "by DFT, until clearly higher": 3}, "in_PBE0-D3(BJ)": {"bonds_to_the_centre": [{"ligand": "H", "count": 3, "distances_Å": {"Ge–H": 1.531}, "bond_order": 0.98, "relaxed_force_constant_N_per_m": 261, "ligand's_intrinsic_charge_e": -0.07}], "angles_degrees": {"H–Ge–H": [111]}, "centre's_charge_e": {"intrinsic": 0.21, "Bader": 0.98}, "centre's_intrinsic_spin_population": 0.97, "dipole_moment_D": 0.02, "highest_filled_level_eV": -6.28, "orbital_gap_eV": 3.5, "zero_point_energy_kJ_per_mol": 52.6, "entropy_at_298_K_J_per_mol_K": 230, "strongest_harmonic_infrared_bands_[cm⁻¹,km/mol]": [[697, 41], [858, 100], [2096, 14], [2142, 283]], "atoms_Å": "Ge 0.000 0.000 0.000; H -1.111 -0.764 -0.724; H 1.319 -0.076 -0.774; H -0.406 1.453 0.260"}}, {"species": "SiH3", "name": "silyl radical", "formula": "H3Si", "smiles": "[SiH3]", "spin": "doublet", "⟨S²⟩_in_ωB97M-V": 0.751}], "run_times": ["search over shapes, conformers and spins, with the learned potential OrbMol-v2, 3 runs (4 to 8 atoms): 11 to 28 s each on 4 vCPUs (AMD EPYC, Intel Xeon).", "PBE0-D3(BJ) relaxations and vibrations, in the DFT code, 3 runs (4 to 8 atoms): 9 to 199 s each on 4 vCPUs (AMD EPYC).", "single points in four functionals, with PBE0's charges and bond orders, in the DFT code, 3 runs (4 to 8 atoms): 11 to 53 s each on 4 vCPUs (AMD EPYC).", "CCSD(T) in a triple-zeta basis, and MP2 in a quadruple-zeta one, in the DFT code (8 atoms): 15 s on 8 vCPUs (AMD EPYC).", "CCSD(T) in a triple-zeta basis, and MP2 in a quadruple-zeta one, in the DFT code, 2 runs (4 atoms): 4 to 5 s each on 4 vCPUs (AMD EPYC).", "PBE0-D3(BJ) single points of the two unrelaxed fragments, in the DFT code (4 atoms): 5 s on 4 vCPUs (AMD EPYC)."]}